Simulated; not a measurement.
{"formula": "Gd2UO6", "space_group": "Immm", "property": "band gap", "method": {"name": "HSE06, without phonons or spin–orbit coupling, but for the values that name the coupling", "program": "dft", "known_error": "In our three tests on gaps that end in an empty f level, HSE06 without spin–orbit coupling lay 0 to 1.1 eV above the measured optical gap."}, "notes": ["HSE06's band edges were sought on its k-mesh, at points where the ground state's bands lie at or near their edges, and where its own levels pointed to a narrower gap. So a place that symmetry doesn't fix is usually taken from those bands, and is only rough.", "That is with the moments along c, and is only an estimate, since a magnet's band edges may be other states in the two methods.", "Coordinates of k are in the reciprocal axes of the conventional cell.", "The remaining notes are on the crystal's structure and ground state.", "r²SCAN can choose the wrong magnetic order, or give one to a crystal that really has none."], "values": {"band_gap_eV": 3.04, "gap_type": "indirect", "valence_top_at": "near k = (0.38, 0, 0)", "conduction_bottom_at": "zone-boundary point k = (0.5, 0, 0.5)", "least_direct_gap_eV": 3.12, "least_direct_gap_at": "near k = (0.43, 0, 0.08)", "band_gap_with_spin_orbit_eV": 2.94}, "structure": {"cell": {"a": 3.853, "b": 5.389, "c": 11.17}, "sites": [["Gd", "4i", 0, 0, 0.3342], ["U", "2a", 0, 0, 0], ["O", "4h", 0, 0.2706, 0.5], ["O", "8l", 0, 0.2388, 0.1544]], "relaxed_in": "r²SCAN", "starting_structure": "a calculated one, made by putting other elements into a structure from the Materials Project or the Crystallography Open Database and relaxing it with the learned potential PET-OMat"}, "ground_state": {"method": "r²SCAN", "program": "dft", "energy_above_hull_meV_per_atom": 0, "band_gap_eV": 1.74, "band_gap_with_spin_orbit_eV": 1.65, "magnetic_order": "antiferromagnetic"}, "notes_on_the_results": {"notes": ["The gap with spin–orbit coupling is HSE06's, less the 0.10 eV that the coupling takes from the gap in r²SCAN on this structure."]}, "run_times": {"this_property": ["HSE06 single point with band energies (9 atoms, 72 k-points, bands at 6 k-points, spin-polarised): 5.0 min on 16 vCPUs (Intel Xeon)."]}}